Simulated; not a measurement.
{"formula": "P2H", "space_group": "C2/m", "property": "band gap", "method": {"name": "HSE06, without phonons or spin–orbit coupling, but for the values that name the coupling", "program": "dft", "known_error": "In our tests on 150 semiconductors to which it gave 1 to 4 eV, HSE06 missed the measured gap by 0.3 eV on average, and was up to about 1 eV too narrow in ionic ones."}, "notes": ["HSE06's band edges were sought on its k-mesh, at points where the ground state's bands lie at or near their edges, and where its own levels pointed to a narrower gap. So a place that symmetry doesn't fix is usually taken from those bands, and is only rough.", "Coordinates of k are in the reciprocal axes of the conventional cell."], "structure": {"cell": {"a": 13.233, "b": 3.298, "c": 4.792, "beta": 104.53}, "sites": [["P", "4i", 0.0741, 0, 0.4316], ["P", "4i", 0.3399, 0, 0.301], ["H", "4i", 0.3919, 0, 0.074]], "relaxed_in": "r²SCAN+rVV10", "starting_structure": "a calculated one from the Alexandria database"}, "values": {"band_gap_eV": 2.33, "gap_type": "indirect", "valence_top_at": "zone-boundary point k = (1, 0, 0)", "conduction_bottom_at": "near k = (0.58, 0, 0.05)", "least_direct_gap_eV": 2.5, "least_direct_gap_at": "near k = (0.92, 0, 0.01)", "band_gap_with_spin_orbit_eV": 2.33}, "ground_state": {"method": "r²SCAN+rVV10", "program": "dft", "energy_above_hull_meV_per_atom": 12, "band_gap_eV": 1.77, "magnetic_order": "none"}, "notes_on_the_results": {"notes": ["At their nearest, the two edges' k-points lie 0.20 Å⁻¹ apart.", "Spin–orbit coupling doesn't change the gap in r²SCAN on this structure, and so is taken not to change HSE06's."]}, "run_times": {"this_property": ["HSE06 single point with band energies (6 atoms, 135 k-points, bands at 11 k-points): 7 s on 16 vCPUs (Intel Xeon 6975P-C).", "r²SCAN single point, 2 runs (6 atoms): 3 s (120 k-points) and 5 s (405 k-points) on 4 vCPUs (AMD EPYC).", "r²SCAN single point with band energies, 4 runs (6 atoms, 120 k-points): from 3 s (bands at 16 k-points) to 7 s (bands at 184 k-points) on 4 vCPUs (AMD EPYC), summing to 18 s.", "r²SCAN+SOC single point with band energies (6 atoms, 120 k-points, with a search for the band edges over many further k-points): 8 s on 16 vCPUs (AMD EPYC).", "Together these used 5.7 vCPU-minutes.", "Of these, the runs added for a study of the band edges with spin–orbit coupling (methods run: r²SCAN, r²SCAN+SOC) used 3.9 vCPU-minutes.", "A calculation may also rest on runs that weren't added for it."]}}